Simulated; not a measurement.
{"formula": "ZnWO4", "space_group": "P2/c", "property": "the optical frequencies, with the atoms that move in each", "method": {"name": "lattice dynamics at Γ, starting from the crystal as relaxed in rVV10", "program": "VASP 6.6.1", "run_in": "rVV10", "as_run": ["VASP calculated the vibrations at Γ from displacements in rVV10, for the relaxed crystal."], "in_general": "The harmonic frequencies at the zone centre of the primitive cell are calculated in the ground state's own method and magnetic order, for a metal or an insulator. They leave out the longitudinal shift, anharmonicity and the rest of the zone, so they can't show that a crystal is stable. Against 15 or more crystals' measurements, r²SCAN's and HSE06's highest frequency was typically 2 or 3% off, more if soft. Our DFT code gives the force constants, or VASP the forces on displaced atoms, from which our own scripts take them. The scripts impose the crystal's symmetry and the acoustic sum rule, and find the modes."}, "notes": ["VASP calculated the vibrations at Γ from displacements in rVV10, for the relaxed crystal."], "values": {"lowest_optical_vibration_at_Γ_in_cm⁻¹": 84, "highest_vibration_at_Γ_without_the_longitudinal_shift_in_cm⁻¹": 857}, "structure": {"cell": {"a": 4.724, "b": 5.812, "c": 4.991, "beta": 90.55}, "sites": [["Zn", "2e", 0, 0.1808, 0.25], ["W", "2f", 0.5, 0.6827, 0.25], ["O", "4g", 0.2444, 0.1231, 0.597], ["O", "4g", 0.2824, 0.3948, 0.0632]], "relaxed_in": "rVV10", "starting_structure": "a measured one from the Crystallography Open Database"}, "notes_on_the_results": {"notes": ["Optical vibrations at Γ in cm⁻¹, each with the element that has the largest share of its kinetic energy: 84 (76% W), 117 (58% Zn), 135 (51% Zn), 139 (73% Zn), 151 (79% Zn), 160 (72% Zn), 171 (75% Zn), 184 (74% O), 187 (51% W), 230 (83% O), 246 (86% O), 261 (98% O), 262 (41% W), 264 (64% O), 302 (96% O), 303 (98% O), 322 (87% O), 327 (98% O), 342 (92% O), 386 (98% O), 408 (100% O), 434 (98% O), 482 (98% O), 486 (96% O), 515 (100% O), 521 (90% O), 626 (96% O), 635 (97% O), 673 (97% O), 721 (89% O), 750 (91% O), 814 (99% O), 857 (97% O). In a polar crystal these are the transverse frequencies.", "Each element's frequency in cm⁻¹, if one of its atoms moved in every primitive cell, all in step, with the other atoms held, as a root mean square over sites and directions: Zn 164, W 241 and O 490. The root mean square of all the frequencies at Γ, with the three acoustic ones as zero, is 417 cm⁻¹."]}, "run_times": {"this_calculation": ["VASP, rVV10 forces in one displaced cell for Γ phonons, 18 runs (12 atoms, 108 k-points): 2.6 to 4.4 min each on 16 vCPUs, summing to 68 min."]}}